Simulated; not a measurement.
{"formula": "Ba2CaWO6", "space_group": "R-3", "property": "spin–orbit splittings at the band edges", "method": {"name": "r²SCAN with spin–orbit coupling", "program": "dft", "known_error": "In our tests on 11 semiconductors with no atom heavier than tellurium, r²SCAN's split-off energies were typically 5% under the measured ones (in Carrier and Wei, arXiv:cond-mat/0403409), while its gaps are usually too narrow, and its spin splittings have had only one test against measurement (Sakano et al., arXiv:1205.3005)."}, "notes": ["The bands, and so the gap, were made self-consistent with spin–orbit coupling, with no atom moved.", "The crystal has an inversion, which with time reversal keeps every level twofold, so no band's spins are split.", "Coordinates of k are in the reciprocal axes of the conventional cell.", "The remaining notes are on the crystal's structure and ground state.", "In a wide-gap oxide of Ti, V, Nb, Ta, Mo or W, the gap in r²SCAN is typically 0 to 15% below the measured edge of absorption, by our tests."], "structure": {"cell": {"a": 5.952, "c": 14.505}, "sites": [["Ba", "6c", 0, 0, 0.2502], ["Ca", "3a", 0, 0, 0], ["W", "3b", 0, 0, 0.5], ["O", "18f", 0.03, 0.4844, 0.2432]], "relaxed_in": "r²SCAN", "starting_structure": "a calculated one from the Alexandria database"}, "values": {"r²SCAN_gap_without_the_coupling_eV": 3.36, "r²SCAN_gap_with_the_coupling_eV": 3.34, "valence_top_at": "zone-boundary point k = (0, 0.5, 1)", "conduction_bottom_at": "zone-boundary point k = (0, 0.5, 1)", "valence_spin_splitting_meV": 0, "valence_spin_splitting_coefficient_α_eV_Å": 0, "conduction_spin_splitting_meV": 0, "conduction_spin_splitting_coefficient_α_eV_Å": 0}, "measured": ["Measured on Ba2CaWO6 (I4/m): optical gap 3.6 eV (at room temperature, from the onset of optical absorption)."], "ground_state": {"method": "r²SCAN", "program": "dft", "energy_above_hull_meV_per_atom": 0, "magnetic_order": "none"}, "notes_on_the_results": {"notes": ["Without the coupling, neither edge is a threefold level that lies clear of the other bands, so no split-off energy is given."]}, "run_times": {"this_property": ["r²SCAN+SOC single point with band energies (10 atoms, 4×4×4 k-mesh, with a search for the band edges over many further k-points): 9 s on 16 vCPUs (AMD EPYC)."]}}